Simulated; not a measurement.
{"formula": "PuAs", "space_group": "Pm-3m", "property": "altermagnetism and spin splitting", "method": {"name": "r²SCAN", "program": "dft", "known_error": "Its classing of a given order agreed with a second analysis for all 137 antiferromagnets in our tests, so it is as sure as the calculated order and structure."}, "notes": ["These values belong to the calculated collinear order, which may well not be the real one, and another order would have others.", "The values leave out spin–orbit coupling.", "The remaining notes are on the crystal's structure and ground state.", "A real form can lie above another if it is made at high pressure or temperature. DFT can also misrank two forms, as r²SCAN puts rutile above anatase, and hcp Co above bcc.", "A partly filled 5f shell has several states in r²SCAN, and a calculation can end in one that is up to 0.1 eV per atom above the lowest, with another gap and another ranking of the magnetic orders. In our tests, r²SCAN's volumes for metals with moments on plutonium ran from 6% too small to 10% too large.", "The moments on plutonium are the spins alone, without the orbital moment, which opposes the spin and is usually as large or larger. The real moments on plutonium, and their order, may be quite different, and in many such metals they vanish. With five 5f electrons plutonium's real moment is about 1 μB at most, and with six it is zero, so a larger spin here doesn't mean a larger real moment.", "DFT can miss strong correlation in the 5f bands of plutonium, so the real states at the Fermi level may be quite different.", "r²SCAN can give a metal moments that are too large, or that the real one lacks, and can choose the wrong order."], "caution": "The crystal's structure or ground state is in some doubt; see the notes after the results.", "values": {"is_altermagnet": false, "largest_spin_moment_within_a_sphere_μB": 5.04}, "measured": ["Measured on PuAs (Fm-3m): ordered moment 0.75 μB (for Pu, at a low temperature, by neutron diffraction, on a single crystal).", "Measured on PuAs (Fm-3m): ordered moment 0.67 μB (for Pu)."], "structure": {"cell": {"a": 3.579}, "sites": [["Pu", "1a", 0, 0, 0], ["As", "1b", 0.5, 0.5, 0.5]], "relaxed_in": "r²SCAN", "starting_structure": "a calculated one from the Materials Project"}, "ground_state": {"method": "r²SCAN", "program": "dft", "energy_above_hull_meV_per_atom": 246, "magnetic_order": "antiferromagnetic"}, "notes_on_the_results": {"notes": ["In the calculated order, spins are opposed in 1/3 of the Pu–Pu pairs at 3.58 Å and in 2/3 at 5.06 Å. The real crystal's pattern can be another.", "It isn't an altermagnet, since a translation takes one spin's atoms to the other's, which makes the two spins' bands the same at every k-point. None of the orders that were searched is one.", "The remaining notes are on the crystal's structure and ground state.", "The crystal lies 246 meV per atom above another structure of this formula, one from the Materials Project in space group Fm-3m.", "In its magnetic order, a distortion strains the crystal by up to 2.0%, which is averaged out in the structure that is given.", "Spin–orbit coupling takes the ground state's density of states at the Fermi level from 0.76 to 1.41 per eV per atom. So large a change may come from a sharp peak, and is then unreliable."]}}